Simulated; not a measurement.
{"formula": "HfMo2O8", "space_group": "C2/c", "property": "point defect", "of": {"defect": "interstitial O"}, "method": {"name": "HSE06 supercell at one k-point, with the atoms held where r²SCAN left them after a search in PBEsol, and corrected for its size", "program": "VASP 6.6.1, with our DFT code for the band gap and the permittivities, and pydefect 0.10.1 for the correction", "known_error": "This sort of defect wasn't checked systematically, but donors' levels deeper than 0.1 eV were 0.3 eV from measured ones on average, and anion vacancies' 0.5 eV."}, "notes": ["Charges from +2 to −2 were calculated, in a supercell of 88 atoms whose images lie 10.8 Å apart. There, at one mean-value k-point, away from Γ, VASP relaxed 17 defect structures with PBEsol, and then, with r²SCAN, the best at each charge that the defect held. A relaxation stops, often at its first step in the second functional, once it is predicted to gain under 4 meV more in the first or 8 meV in the second, and that gain is counted. One that runs out of steps may have up to 50 meV left. The size correction (after Kumagai and Oba) uses a static permittivity of 10.8 to 15.3 by axis.", "Each charge's spin was chosen in PBEsol, at a k-point that splits degenerate levels, so a higher one may be the true one. Only its likeliest places were calculated, so a lower one may have been missed. Only the nearest neighbours are listed, so longer bonds may be left out.", "In such a compound of Mo, HSE06's gap may be too wide as well as too narrow, and the levels' depths err with it.", "The remaining notes are on the crystal's structure and ground state.", "In a wide-gap oxide of Ti, V, Nb, Ta, Mo or W, the gap in r²SCAN is typically 0 to 15% below the measured edge of absorption, by our tests."], "caution": "Some of these results are doubtful; see the notes after them.", "values": {"host_band_gap_eV": 4.38, "stable_charges": [2, 0, -2], "transition_levels": [{"charges": "+2/0", "above_valence_band_eV": 1.82, "below_conduction_band_eV": 2.56}, {"charges": "0/-2", "above_valence_band_eV": 3.32, "below_conduction_band_eV": 1.05}]}, "structure": {"cell": {"a": 11.453, "b": 7.882, "c": 7.444, "beta": 122.28}, "sites": [["Hf", "4e", 0, 0.0192, 0.25], ["Mo", "8f", 0.2179, 0.278, 0.7577], ["O", "8f", 0.0931, 0.1127, 0.58], ["O", "8f", 0.1333, 0.4629, 0.6639], ["O", "8f", 0.1451, 0.2034, 0.2873], ["O", "8f", 0.1534, 0.1644, 0.9381]], "relaxed_in": "r²SCAN", "starting_structure": "a calculated one from the Materials Project"}, "ground_state": {"method": "r²SCAN", "program": "our DFT code", "energy_above_hull_meV_per_atom": 0, "magnetic_order": "none"}, "notes_on_the_results": {"notes": ["VASP then ran HSE06 on five of the defect's structures and on the perfect cell, with the atoms held. Those are the states that were stable in r²SCAN or might become so, and the hybrid hasn't tested any other charge. The valence-band top is the perfect cell's highest level, moved by r²SCAN's step from its k-point to the true top, and the gap of 4.4 eV is HSE06's by our DFT code. These values leave out spin–orbit coupling, which hardly changes the ground state's gap.", "As the Fermi level rises through the gap, the defect's charge goes from +2 to 0, then −2. (+2/0) lies 1.82 eV above the valence-band top and 2.56 eV below the conduction-band bottom. It takes more than one electron at once (negative U), and there the charge +1 lies 0.21 eV higher. (0/−2) lies 3.32 eV above the valence-band top and 1.05 eV below the conduction-band bottom. It takes more than one electron at once (negative U), and there the charge −1 lies 0.82 eV higher.", "Counting from the valence-band top, the study from r²SCAN's energies, in the same gap, has (+2/0) at 1.79 eV; (0/−2) at 3.24 eV.", "At a charge of −2, it has 1 Mo at 1.79 Å and 1 Hf at 2.22 Å, and 2 O atoms have moved 1.0 to 1.1 Å away from it. At a charge of 0, it has 1 O at 1.48 Å. At a charge of +2, with two unpaired electrons and 97% of the atoms' spin on two O, it has 1 O at 1.22 Å, and one Mo atom has moved 1.1 Å away from it.", "At a charge of +1, HSE06 leaves a force of 1.5 eV/Å, net of any in the perfect cell, on an atom of a localised state that misses being stable by 0.21 eV, so that state might gain up to some tenths of an eV by relaxing.", "Another form of this crystal is 3 meV per atom lower, so this one may be unstable to a distortion that this supercell can't hold."]}, "run_times": {"this_property": ["Our DFT code, r²SCAN single point (22 atoms, 36 k-points): 14 s on 4 vCPUs (AMD EPYC).", "Our DFT code, HSE06 single point with band energies (22 atoms, 3×3×3 k-mesh, bands at 3 k-points): 88 s on 16 vCPUs (AMD EPYC).", "Our DFT code, r²SCAN single point with band energies (22 atoms, 75 k-points, bands at 4 k-points): 17 s on 4 vCPUs (AMD EPYC).", "Our DFT code, r²SCAN DFPT Γ-point phonons, permittivity and Born charges with their ground state (22 atoms, 36 k-points, further k-points of its own for the field's response): 57 s on 16 vCPUs (AMD EPYC).", "pydefect, finite-size charge corrections, 20 runs: 2 to 4 s each on 4 vCPUs, summing to 61 s.", "Its runs, timed or not, include those on the perfect crystal, and the semilocal search for the defect's structures."]}}